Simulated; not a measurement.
{"formula": "SrIn2Si2O8", "space_group": "P2_1/c", "property": "orbital make-up of the electronic states", "method": {"name": "r²SCAN, with Löwdin's projections of the states", "program": "our DFT code", "known_error": "In our tests on 61 crystals, our DFT code and VASP agreed within 0.05 eV on a centre and 1 point on a share nine times in ten, but another choice of orbitals often changes a share by 10 to 60% of itself, and typically moves a centre by 0.1 eV, or by 0.3 for an early metal's d and 0.7 for a metal's p."}, "notes": ["Our DFT code projects the states on free atoms' orbitals, made orthogonal by Löwdin's method, and our own script averages over energy, so counts and shares are approximate.", "A shell's centre is the mean energy of the middle 80% of its filled states, over all its element's atoms, and its marks are the means around their 10% and 90% points. Its count includes its share of the bonds, so a formally empty shell has one too.", "What a shell has below the lowest energy that is counted, as in the 2s bands of N, O and F, is left out, so its count can be short.", "Energies are from the valence-band top, and states are counted down to −12 eV, or −17 for In 5s. A shell may have gaps between its marks, so its centre is a mean and needn't be a level. Weight in a distant band can pull a mark far out, and the centre too.", "The shares of the highest filled and the lowest empty state are means over any states that are degenerate with them. Those within 0.3 eV can differ, since a flatter band nearby can outweigh that state.", "The empty d shell of Sr is projected on for the shares, and not for the counts.", "The d shell of Sr is wide enough to take in part of the neighbours' states, so its weight in the filled states can be too high.", "These states are calculated without spin–orbit coupling, which would split In 5p.", "The remaining notes are on the crystal's structure and ground state.", "The gap in r²SCAN is typically 20 to 30% too narrow, by our tests."], "caution": "Some of these results are doubtful; see the notes after them.", "values": {"filled_shells": {"In 5s": {"electrons_per_atom": 0.5, "centre_eV": -5.18, "lower_mark_eV": -6.4, "upper_mark_eV": -3.0}, "In 5p": {"electrons_per_atom": 0.7, "centre_eV": -3.28, "lower_mark_eV": -5.0, "upper_mark_eV": -1.5}, "Si 3p": {"electrons_per_atom": 0.9, "centre_eV": -3.66, "lower_mark_eV": -4.9, "upper_mark_eV": -2.1}, "O 2p": {"electrons_per_atom": 5.1, "centre_eV": -2.26, "lower_mark_eV": -5.0, "upper_mark_eV": -0.6}}, "shares_within_0.3_eV_of_the_valence_band_top_percent": {"O 2p": 97, "In 5p": 1, "the rest": 2}, "shares_within_0.3_eV_of_the_conduction_band_bottom_percent": {"In 5s": 37, "O 2p": 12, "In 5p": 2, "Si 3p": 1, "Sr 4d": 1, "the rest": 48}, "shares_of_the_highest_filled_state_percent": {"O 2p": 97, "In 5p": 1, "the rest": 2}, "shares_of_the_lowest_empty_state_percent": {"In 5s": 36, "O 2p": 9, "In 5p": 1, "the rest": 53}}, "structure": {"cell": {"a": 8.53, "b": 9.529, "c": 9.653, "beta": 93.48}, "sites": [["Sr", "4e", 0.251, 0.071, 0.0914], ["In", "4e", 0.0787, 0.6651, 0.0334], ["In", "4e", 0.4154, 0.0573, 0.7037], ["Si", "4e", 0.0472, 0.1051, 0.7477], ["Si", "4e", 0.4783, 0.7081, 0.0784], ["O", "4e", 0.037, 0.0157, 0.3541], ["O", "4e", 0.0647, 0.6376, 0.6256], ["O", "4e", 0.0576, 0.2373, 0.6401], ["O", "4e", 0.2176, 0.0587, 0.817], ["O", "4e", 0.3136, 0.617, 0.0516], ["O", "4e", 0.4199, 0.2115, 0.5579], ["O", "4e", 0.4461, 0.6314, 0.6236], ["O", "4e", 0.4319, 0.1136, 0.3003]], "relaxed_in": "r²SCAN", "starting_structure": "a calculated one from the Open Quantum Materials Database"}, "ground_state": {"method": "r²SCAN", "program": "our DFT code", "energy_above_hull_meV_per_atom": 72, "magnetic_order": "none"}, "notes_on_the_results": {"notes": ["The rest of the states lies in shells that aren't named, such as most elements' outer s, or in no orbital, as between the atoms. At the conduction-band bottom it is so large that the named shells are a poor description. Most metals' empty p shells aren't projected on, so their neighbours' counts and shares take in part of that weight."]}, "run_times": {"this_property": ["Our DFT code, r²SCAN single point with density of states, 2 runs (52 atoms, 3×3×3 k-mesh, 252-point k-mesh for the density of states): 2.0 to 4.3 min each on 16 vCPUs.", "Of these, the runs added for the analysis of the shells (methods run: r²SCAN) used 33 vCPU-minutes.", "Of these, the runs added for the analysis of the band edges (methods run: r²SCAN) used 69 vCPU-minutes.", "A calculation may also rest on runs that weren't added for it."]}}